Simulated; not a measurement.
{"formula": "TiMn2", "space_group": "P6_3/mmc", "property": "phonon spectrum", "method": {"name": "harmonic phonons by finite displacements in r²SCAN", "program": "The DFT code for the forces and phonopy 4.13 for the interpolation, with our own scripts for the force constants and sums", "known_error": "In our tests on crystals that r²SCAN makes magnetic metals, the highest optical frequency at Γ, without any longitudinal shift, was typically 4% from the measured one and at worst 19% (12 crystals), but it gave a stable ferromagnet (hcp Co) a large imaginary mode in two programs."}, "notes": ["The force constants are from frozen waves at 6 distinct wavevectors, on a superlattice that is at least 9 Å across. One 10.5 Å across wasn't run, since it might have passed our limits on one calculation's memory, time or number of runs.", "Its magnetic state has less symmetry than its space group, as has any distortion that comes with it, which can split modes, and where it makes two kinds of one named point, the softer is listed.", "The electrons are smeared by 0.15 eV, which weakens any anomaly that comes from the Fermi surface.", "On a superlattice under 10 Å across the displacements may be off by 5% or more, since it has few of the long waves on which they rest.", "The sums over the modes are given whether or not the crystal survives to each temperature, and leave out anharmonicity, thermal expansion, the electrons' part and the spins' part.", "The k-points can move a metal's low modes far: in our tests a denser mesh raised one by half in one metal, and made a large imaginary one real in another.", "An instability that the Fermi surface causes between the calculated wavevectors could be missed, as could a weak one to a uniform strain.", "The Debye temperature is that of a Debye spectrum with the same mean frequency, and can lie far from the usual one, which rests on the sound waves.", "The dispersion's lines are in the reciprocal axes of the conventional cell, and run from Γ up to the wave that doubles the primitive cell. A point with * is interpolated, which is least sure for the lowest branches, and can make a real mode imaginary. On a superlattice under 10 Å across, a low mode with * can be off by half or more, as one was in our test of HfVGe. The moments make some equivalent directions unlike. Each line is only one of those, and its indices don't say which.", "The remaining notes are on the crystal's structure and ground state.", "r²SCAN can give a metal moments that are too large, or that the real one lacks, and can choose the wrong order."], "caution": "The crystal's structure or ground state is in some doubt; see the notes after the results.", "structure": {"cell": {"a": 4.985, "c": 7.91}, "sites": [["Ti", "4f", "1/3", "2/3", 0.0695], ["Mn", "2a", 0, 0, 0], ["Mn", "6h", 0.8277, 0.6554, 0.25]], "relaxed_in": "r²SCAN", "starting_structure": "a calculated one from the Materials Project"}, "values": {"has_imaginary_modes": false, "highest_frequency_cm-1": 375, "optical_frequencies_at_gamma_cm-1": [125, 133, 136, 154, 160, 162, 164, 170, 174, 181, 187, 196, 198, 208, 210, 211, 213, 216, 232, 235, 235, 237, 241, 242, 257, 257, 264, 275, 288, 290, 291, 364, 375], "frequencies_at_zone_boundary_cm-1": {"A": [76, 76, 78, 78, 119, 119, 161, 161, 163, 163, 170, 170, 186, 186, 189, 189, 200, 200, 223, 223, 227, 227, 235, 235, 245, 245, 248, 248, 264, 264, 272, 272, 291, 291, 371, 371], "M": [116, 126, 140, 149, 149, 151, 164, 173, 173, 174, 175, 186, 192, 195, 198, 203, 208, 210, 219, 219, 221, 223, 232, 234, 236, 237, 244, 246, 247, 253, 267, 277, 283, 284, 342, 351], "L": [130, 130, 139, 139, 146, 146, 159, 159, 168, 168, 193, 193, 198, 198, 203, 203, 205, 205, 213, 213, 218, 218, 225, 225, 242, 242, 252, 252, 260, 260, 267, 267, 292, 292, 326, 326]}, "dispersion_cm-1": {"(ζ, 0, 0)": {"ζ = 0": [0, 0, 0, 125, 133, 136, 154, 160, 162, 164, 170, 174, 181, 187, 196, 198, 208, 210, 211, 213, 216, 232, 235, 235, 237, 241, 242, 257, 257, 264, 275, 288, 290, 291, 364, 375], "ζ = 1/4*": [71, 73, 109, 134, 147, 152, 156, 161, 165, 169, 171, 175, 182, 193, 201, 207, 210, 213, 216, 216, 217, 221, 228, 229, 235, 237, 247, 255, 262, 265, 268, 284, 285, 287, 348, 358], "ζ = 1/2": [117, 120, 139, 140, 142, 151, 156, 165, 172, 180, 190, 190, 192, 193, 200, 200, 202, 209, 213, 215, 221, 229, 232, 233, 238, 243, 245, 251, 255, 261, 266, 282, 284, 295, 321, 330]}, "(ζ, ζ, 0)": {"ζ = 0": [0, 0, 0, 125, 133, 136, 154, 160, 162, 164, 170, 174, 181, 187, 196, 198, 208, 210, 211, 213, 216, 232, 235, 235, 237, 241, 242, 257, 257, 264, 275, 288, 290, 291, 364, 375], "ζ = 1/3*": [125, 139, 149, 154, 155, 157, 158, 160, 163, 182, 185, 194, 194, 198, 199, 202, 206, 208, 211, 213, 217, 217, 233, 234, 240, 240, 240, 245, 247, 259, 263, 280, 298, 306, 317, 323], "ζ = 1/2": [117, 120, 139, 140, 142, 151, 156, 165, 172, 180, 190, 190, 192, 193, 200, 200, 202, 209, 213, 215, 221, 229, 232, 233, 238, 243, 245, 251, 255, 261, 266, 282, 284, 295, 321, 330]}, "(0, 0, ζ)": {"ζ = 0": [0, 0, 0, 125, 133, 136, 154, 160, 162, 164, 170, 174, 181, 187, 196, 198, 208, 210, 211, 213, 216, 232, 235, 235, 237, 241, 242, 257, 257, 264, 275, 288, 290, 291, 364, 375], "ζ = 1/4*": [39, 40, 63, 107, 113, 147, 157, 162, 163, 168, 172, 173, 176, 177, 195, 195, 201, 206, 217, 217, 230, 231, 233, 234, 238, 241, 247, 252, 254, 268, 274, 281, 290, 291, 366, 374], "ζ = 1/2": [76, 76, 78, 78, 119, 119, 161, 161, 163, 163, 170, 170, 186, 186, 189, 189, 200, 200, 223, 223, 227, 227, 235, 235, 245, 245, 248, 248, 264, 264, 272, 272, 291, 291, 371, 371]}}, "density_of_states": {"bin_width_cm-1": 20, "percent_of_modes": [0, 0, 0, 1, 1, 2, 5, 9, 12, 10, 17, 11, 11, 7, 6, 1, 2, 2, 1]}, "mean_frequency_cm-1": 212, "mean_frequency_by_element_cm-1": {"Ti": 209, "Mn": 213}, "debye_temperature_of_the_mean_frequency_K": 406, "widest_gap_cm-1": 0, "zero_point_energy_meV_per_atom": 39.4, "vibrational_free_energy_meV_per_atom": {"50 K": 39, "100 K": 37, "200 K": 25, "298 K": 2, "600 K": -110, "1000 K": -317}, "vibrational_entropy_J_per_K_mol_atoms": {"50 K": 1.0, "100 K": 6.2, "200 K": 17.9, "298 K": 26.6, "600 K": 43.2, "1000 K": 55.8}, "isochoric_heat_capacity_J_per_K_mol_atoms": {"50 K": 3.3, "100 K": 12.4, "200 K": 20.5, "298 K": 22.8, "600 K": 24.4, "1000 K": 24.7}, "isochoric_specific_heat_at_298_K_J_per_g_K": 0.433, "mean_on_site_force_constant_N_per_m": {"Ti": 128, "Mn": 161}, "rms_displacement_along_one_axis_at_298_K_Å": {"Ti": 0.068, "Mn": 0.067}, "rms_displacement_along_one_axis_at_0_K_Å": {"Ti": 0.042, "Mn": 0.04}, "rms_displacement_by_axis_at_298_K_Å": {"Ti": {"c": 0.066, "perpendicular to c": 0.069}, "Mn": {"c": 0.073, "perpendicular to c": 0.064}}}, "ground_state": {"method": "r²SCAN", "program": "dft", "energy_above_hull_meV_per_atom": 0, "magnetic_order": "antiferromagnetic"}, "notes_on_the_results": {"notes": ["The zone's boundary is listed only where a wave doubles the cell. The softest mode there has 73% of its kinetic energy on Mn and 27% on Ti, and moves the atoms mostly perpendicular to c. Mn moves furthest.", "The spectrum has no gap wider than 6 cm⁻¹.", "The forces are those of its calculated antiferromagnetic order at 0 K.", "The remaining notes are on the crystal's structure and ground state.", "In its magnetic order, a distortion strains the crystal by up to 1.7% and shifts atoms by up to 0.09 Å, which is averaged out in the structure that is given."]}, "run_times": {"this_property": ["r²SCAN single point, 55 runs (spin-polarised): from 76 s (24 atoms, 336 k-points) to 18 min (48 atoms, 168 k-points) on 16 vCPUs, summing to 6.3 h.", "phonopy, phonon spectrum and thermal properties from given force constants (12 atoms): 2 s on 4 vCPUs (AMD EPYC).", "phonopy, phonon density of states from given force constants (12 atoms): 2 s on 4 vCPUs (AMD EPYC).", "phonopy, phonon dispersion from given force constants (12 atoms): 2 s on 4 vCPUs (AMD EPYC).", "Together these used 100 vCPU-hours."]}}